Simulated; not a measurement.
{"formula": "URu2Zn", "space_group": "P4/mmm", "property": "optical response and colour of a metal", "method": {"name": "r²SCAN", "program": "dft", "known_error": "In our tests on 21 metals, its reflectance near 633 nm missed the measured one by 4 percentage points in the median, but by 19 to 28 in copper, TiN and AuAl₂, and in an earlier test by 38 in VN."}, "notes": ["The spectrum is that of independent particles, without local fields or spin–orbit coupling. The free electrons' damping isn't calculated, but taken as 0.1 eV. The transitions between bands are smeared by 0.1 eV, and their lifetimes, which would smooth peaks and dips, are left out.", "A reflectance is a flat surface's at normal incidence, and the colour is that of its mirror reflection in daylight. They and ε are means over polarisations. The film is free-standing and has that mean ε, and the sunlight is AM1.5G. The sphere is far smaller than the wavelength, and a value for a range is a mean over photon energy. The dip is the lowest clear local minimum from 390 to 750 nm, and its place is only rough.", "These are the figures of the magnetic order that is given, and can change much with that order. The plasma energy and colour can be far off if the moments are false. Correlation, which makes the electrons of a narrow f band heavier, is left out, so the real plasma energies are probably lower. r²SCAN misplaces the f levels of uranium, so the transitions from or to them are unreliable.", "The lowest plasmon is taken as the first energy at which ε₁ rises through zero with an ε₂ under 2, or under 5 if that zero is sharp. The strongest peak of energy loss can lie far higher. Over 8 eV ε₁ often grazes zero, so the plasmon can be many eV wide, and another zero could have counted. Its energy hasn't been tested against measurement.", "The remaining notes are on the crystal's structure and ground state.", "A partly filled 5f shell has several states in r²SCAN, and a calculation can end in one that is up to 0.1 eV per atom above the lowest, with another gap and another ranking of the magnetic orders. In our tests, r²SCAN's volumes for metals with moments on uranium ran from 4% too small to 7% too large.", "DFT can miss strong correlation in the 5f bands of uranium, so the real states at the Fermi level may be quite different.", "r²SCAN can give a metal moments that are too large, or that the real one lacks, and can choose the wrong order."], "caution": "The crystal's structure or ground state is in some doubt; see the notes after the results.", "structure": {"cell": {"a": 4.208, "c": 3.549}, "sites": [["U", "1a", 0, 0, 0], ["Ru", "2e", 0, 0.5, 0.5], ["Zn", "1c", 0.5, 0.5, 0]], "relaxed_in": "r²SCAN", "starting_structure": "a calculated one from the Alexandria database"}, "values": {"unscreened_plasma_energy_of_free_electrons_eV": 3.66, "least_unscreened_plasma_energy_over_polarisations_eV": 3.13, "polarisation_of_plasmon_and_onset": "along c", "lowest_plasmon_eV": 16.43, "interband_onset_eV": null, "reflectance_percent": {"450 nm": 51, "550 nm": 58, "633 nm": 60, "650 nm": 60}, "permittivity_at_633_nm": {"ε1": 5.3, "ε2": 35}, "dip_in_reflectance": {"wavelength_nm": 460, "reflectance_percent": 51}, "interband_ε2": {"0.5 eV": 48, "0.75 eV": 40, "1 eV": 51, "1.25 eV": 41, "1.5 eV": 35, "2 eV": 33, "3 eV": 26, "5 eV": 16}, "colour_CIELAB": {"L*": 81, "a*": 0, "b*": 6, "C*": 6}, "sunlight_absorbed_by_an_opaque_piece_percent": 41, "daylight_through_a_10_nm_film_percent": 15, "width_of_hyperbolic_range_eV": 0.0, "absorption_of_a_small_sphere_in_water_um2_per_um3": {"400 to 700 nm": 9.1, "700 to 1350 nm": 3.1}, "mean_interband_ε2_from_800_to_2500_nm": 43}, "ground_state": {"method": "r²SCAN", "program": "dft", "energy_above_hull_meV_per_atom": 0, "magnetic_order": "ferromagnetic"}, "notes_on_the_results": {"notes": ["The free electrons' plasma energy is 3.66 eV (3.1 across c and 4.5 along c). The plasmon is given for light polarised along c, where the crystal conducts best. That polarisation's ε₁ first rises through zero at 0.68 eV, but with an ε₂ of 48 that is too damped to count as a plasmon. The lowest zero that is sharp, or has little loss, is the plasmon at 16.43 eV.", "Up to 8 eV, the mean ε₂ of the transitions between bands has local peaks of 51 at 1.0 eV and 26 at 3.4 eV. For light polarised along c, the ε₂ of the transitions between bands is already over 1 at 0.3 eV, the lowest energy that is looked at, so no onset is given. A clear window, in which it stays under 1 just above the plasmon, is looked for only where the plasmon lies under 5 eV.", "At 633 nm, depending on the polarisation, it reflects 61% across c and 58% along c, a contrast of 4 points by the unrounded values.", "The absorption of a small sphere of it in water has no strong, clear peak between 0.5 and 5 eV, but rises to 36 μm² per μm³ by 5 eV. The sphere's plasmon needs ε₁ near −3.5 and a small ε₂.", "From 1.00 eV to 1.32 eV, ε₁ is negative for one polarisation and positive for another, and that is the widest of several such stretches. But to count as hyperbolic it has to be larger in size than ε₂ in both, and no such range is 0.05 eV wide. Within that stretch it comes nearest at 1.12 eV, where ε is 22 + 45i across c and −7.0 + 51i along c.", "The remaining notes are on the crystal's structure and ground state.", "The ground state's moments on uranium are the spins alone, without the orbital moments that spin–orbit coupling brings. The real moments on uranium, and their order, may be quite different, and in many such metals they vanish.", "The moments vanish in a run with spin–orbit coupling, so the magnetic order that is given may exist only without it."]}, "run_times": {"this_property": ["r²SCAN single point with independent-particle optics (4 atoms, 3,146 k-points, 42 empty bands, k·p interpolation between the k-points, spin-polarised): 14 min on 4 vCPUs (Intel Xeon)."]}}